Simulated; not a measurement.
{"subject": "SnO₂ with Zr on 6.25% of the Sn sites (1.7×10²¹ cm⁻³)", "series": ["Dopants on 6.25% of the Sn sites of SnO₂ (1.7×10²¹ cm⁻³)", "Zr on Sn in SnO₂"], "host": {"name": "SnO₂", "space_group": "P4_2/mnm", "conventional_vectors_ang": {"a": [4.759, 0.0, 0.0], "b": [0.0, 4.759, 0.0], "c": [0.0, 0.0, 3.201]}, "about": "Its lattice was relaxed beforehand in our DFT code, with r²SCAN.", "conduction_edge_at": "Γ", "valence_edge_at": "Γ"}, "cell": {"about": "One neutral dopant in a periodic cell with the undoped lattice, so the dopants form an ordered array, all of them substitutional, with no pairs, clusters or compensating defects. It doesn't show whether so much can be dissolved, or how much of it would be active in a real sample. In particular, one neutral dopant can't form a negative DX centre by taking another's electron.", "formula": "Sn15O32Zr", "nearest_dopants_apart_ang": 9.3, "vectors_ang": [[4.759, 4.759, 6.402], [-4.759, 4.759, -6.402], [-4.759, -4.759, 6.402]]}, "structure": {"method": "r²SCAN in VASP 6.6.1 (our patched build), on a k-mesh of 3×3×3, through Γ, with our own optimiser. PBEsol first relaxed 6 starts with no symmetry in a cell of 72 atoms: the dopant on its site, with its neighbours moved out or in, with a bond broken in either of two ways, and shaken. r²SCAN then relaxed the lowest few there, each with the symmetry that it nearly had, and the best once more with no symmetry and a bond stretched. The lowest, and up to three others that might be lower at this concentration, were then relaxed in this cell. A form with less symmetry is taken only if it's lower by about 0.03 eV. In r²SCAN, a dopant whose valence differs from the replaced atom's began with a moment, and unless one is given lost it, or was lower without it. A hybrid's own relaxation, which wasn't run, might trap a carrier that this leaves free.", "site": "Sn site, beside 6 O", "point_group": "mmm", "keeps_the_site's_symmetry": true, "dopant's_move_ang": 0.0, "bonds_ang": ["O 2.087", "O 2.087", "O 2.092", "O 2.092", "O 2.092", "O 2.092"], "the_replaced_atom's_bonds_ang": ["O 2.058", "O 2.058", "O 2.067", "O 2.067", "O 2.067", "O 2.067"], "atoms_near_the_dopant_ang": ["Zr 0.000 0.000 0.000", "O 1.476 1.476 0.000", "O -1.476 -1.476 0.000", "O -0.932 0.932 1.625", "O 0.932 -0.932 -1.625", "O 0.932 -0.932 1.625", "O -0.932 0.932 -1.625", "Sn 0.000 0.000 3.212", "Sn 0.000 0.000 -3.212", "O -3.295 1.449 0.000", "O -1.449 3.295 0.000", "O 1.449 -3.295 0.000", "O 3.295 -1.449 0.000", "Sn -2.382 2.382 1.606", "Sn 2.382 -2.382 -1.606", "Sn 2.382 -2.382 1.606", "Sn -2.382 2.382 -1.606", "Sn 2.393 2.393 1.600", "Sn -2.393 -2.393 -1.600", "Sn -2.393 -2.393 1.600", "Sn 2.393 2.393 -1.600", "O 1.455 1.455 3.193", "O -1.455 -1.455 -3.193", "O 1.455 1.455 -3.193", "O -1.455 -1.455 3.193"]}, "lattice_strain": {"method": "r²SCAN in VASP 6.6.1 (our patched build): the doped cell's stress, less the undoped cell's and corrected for the plane waves' cutoff and the forces left on its atoms, over the host's stiffness. This is the strain that would free the cell, to first order, averaged over the dopant's orientations. It includes the free carriers' own effect. The bands below are at the undoped lattice, and the gap's further change is the undoped host's under this strain, in r²SCAN.", "known_error": "Against measured lattices, for 17 dopants in Si, Ge, diamond, GaAs, GaSb and two oxides, the median error in the strain over the dopants' density was 0.25 Å³, or 9%, with every sign right, which passed our check. In those oxides, Nb's in SrTiO₃ was 1% too large, and Sn's in In₂O₃ 37% too small. It has no layered host.", "mean_linear_strain_percent": 0.149, "by_axis_percent": {"across c": 0.157, "along c": 0.133}, "linear_strain_over_the_dopants'_density_ang3": 0.86, "gap's_further_change_eV": -0.051}, "bands": {"method": "Each method is a self-consistent run in VASP 6.6.1 (our patched build) on the structure above, with a Gaussian smearing of 0.08 eV and no spin–orbit coupling. Our own script unfolds its orbitals by projecting them on the host's Bloch states. A doped cell's band edge is where most of the weight of the host's edge state has gone, so the dopant's own states may lie in the gap beyond it. Where the dopant splits degenerate states, an edge or valley is the mean of those that fold onto one k-point of the cell. Changes are from the same cell with no dopant, and an edge's own shift is against the mean potential at the cores of the host's atoms beyond the dopant's neighbours. A share on an atom is that of the weight within all the atoms' spheres. Carriers count as free where over half of their orbital (or 35%, if that gives a whole number of them) lies on the host's few states nearest the edge, or nearly all on its nearest dozen, and the edge itself holds some. Two filled orbitals that share one such state evenly count as one. The plane waves reach 430 eV, with the PAW files O_GW, Sn_d and Zr_sv. The array folds host states near the conduction edge onto each other, and the dopant's self-consistent potential mixes them. The scattering potential is the root-mean-square matrix element between those that first become nearly level, about 1.90 eV from the edge and 0.82 Å⁻¹ apart, times the cell's volume. Where a second band is nearly level at the same wavevector, the mean includes the element with it too, which may be zero by symmetry. In the Born approximation the rate of scattering between them goes as its square. It isn't a mobility, and says nothing of scattering between other states. It's left out where the dopant mixes them strongly with further levels. Levels are from the doped cell's valence edge, and their ranges are over the k-points that were run. The dopant's own are the states with over a quarter of their weight on it, within the energies that were looked at.", "known_error": "For 11 isovalent dopants in tetrahedral hosts and In₂O₃, HSE06's change of gap, with the lattice free, always had the measured sign, and a median error of 0.02 eV, or 18% (15 to 34% in the meta-GGAs). It missed our check on the differences between one host's dopants. In our tests on F in ZnO and Al in Si, a cutoff of 620 eV with finer grids moved the meta-GGAs' change of gap, Fermi level and mass by at most 1%. For Al in 54 atoms of Si, a finer k-mesh moved HSE06's by 3%, 1% and under 1%. The array's shape matters. For 147 dopants in two shapes of cell, scaled to one concentration, r²SCAN's change of gap differed by a median of 0.012 eV (28% of it), and for one in ten by over 0.04 eV, or more than its own size.", "HSE06, a screened hybrid": {"k_mesh": "2×2×2, shifted off Γ", "spin": "It was run without spin.", "outcome": "It gives no free carriers.", "undoped_gap_eV": 2.827, "gap_change_eV": 0.276, "conduction_edge": {"shift_eV": 0.282, "weight_kept_percent": 91, "on_the_dopant_percent": 0.8}, "valence_edge": {"shift_eV": 0.005, "weight_kept_percent": 100, "on_the_dopant_percent": 0.0}, "gap_between_the_cell's_filled_and_empty_bands_at_the_k_points_run_eV": 3.103, "conduction_band_at_the_level_that_one_electron_for_each_dopant_would_reach": {"slope_over_the_undoped_band's": 0.98, "with_only_the_seven_nearest_put_down_to_the_array": 0.96, "with_the_array's_own_slowing": 0.92, "weight_kept_percent": 92, "on_the_dopant_percent": 0.8, "mostly_in_its_shell": "d", "on_the_replaced_atom_when_undoped_percent": 3.3}, "scattering_potential_for_electrons_eV_ang3": 50.0, "dopant's_own_levels": [{"shell": "d", "lies": "in the conduction band", "mean_eV": 5.7, "range_eV": [5.67, 5.75], "filled_percent": 0, "on_the_dopant_percent": 53}], "energies_looked_at_eV": [-1.2, 6.6]}, "r²SCAN, a meta-GGA": {"k_mesh": "5×5×5, through Γ", "spin": "It was run without spin.", "outcome": "It gives no free carriers.", "undoped_gap_eV": 1.787, "gap_change_eV": 0.282, "conduction_edge": {"shift_eV": 0.278, "weight_kept_percent": 90, "on_the_dopant_percent": 0.9}, "valence_edge": {"shift_eV": -0.005, "weight_kept_percent": 100, "on_the_dopant_percent": 0.0}, "gap_between_the_cell's_filled_and_empty_bands_at_the_k_points_run_eV": 2.07, "conduction_band_at_the_level_that_one_electron_for_each_dopant_would_reach": {"slope_over_the_undoped_band's": 0.98, "with_only_the_seven_nearest_put_down_to_the_array": 0.96, "with_the_array's_own_slowing": 0.91, "weight_kept_percent": 92, "on_the_dopant_percent": 1.0, "mostly_in_its_shell": "d", "on_the_replaced_atom_when_undoped_percent": 3.2}, "scattering_potential_for_electrons_eV_ang3": 47.0, "dopant's_own_levels": [{"shell": "d", "lies": "in the conduction band", "mean_eV": 5.2, "range_eV": [4.21, 6.34], "filled_percent": 0, "on_the_dopant_percent": 57}], "energies_looked_at_eV": [-1.2, 5.6]}, "TASK, a meta-GGA made for band gaps": {"k_mesh": "5×5×5, through Γ", "spin": "It was run without spin.", "outcome": "It gives no free carriers.", "undoped_gap_eV": 2.658, "gap_change_eV": 0.286, "conduction_edge": {"shift_eV": 0.278, "weight_kept_percent": 91, "on_the_dopant_percent": 0.8}, "valence_edge": {"shift_eV": -0.007, "weight_kept_percent": 100, "on_the_dopant_percent": 0.0}, "gap_between_the_cell's_filled_and_empty_bands_at_the_k_points_run_eV": 2.943, "conduction_band_at_the_level_that_one_electron_for_each_dopant_would_reach": {"slope_over_the_undoped_band's": 0.97, "with_only_the_seven_nearest_put_down_to_the_array": 0.95, "with_the_array's_own_slowing": 0.9, "weight_kept_percent": 91, "on_the_dopant_percent": 1.4, "mostly_in_its_shell": "d", "on_the_replaced_atom_when_undoped_percent": 3.3}, "scattering_potential_for_electrons_eV_ang3": 51.0, "dopant's_own_levels": [{"shell": "d", "lies": "in the conduction band", "mean_eV": 5.94, "range_eV": [5.0, 6.86], "filled_percent": 0, "on_the_dopant_percent": 60}], "energies_looked_at_eV": [-1.2, 6.4]}, "LAK, a meta-GGA made for gaps and bonding": {"k_mesh": "5×5×5, through Γ", "spin": "It was run without spin.", "outcome": "It gives no free carriers.", "undoped_gap_eV": 2.191, "gap_change_eV": 0.271, "conduction_edge": {"shift_eV": 0.268, "weight_kept_percent": 91, "on_the_dopant_percent": 0.8}, "valence_edge": {"shift_eV": -0.004, "weight_kept_percent": 100, "on_the_dopant_percent": 0.0}, "gap_between_the_cell's_filled_and_empty_bands_at_the_k_points_run_eV": 2.462, "conduction_band_at_the_level_that_one_electron_for_each_dopant_would_reach": {"slope_over_the_undoped_band's": 0.98, "with_only_the_seven_nearest_put_down_to_the_array": 0.96, "with_the_array's_own_slowing": 0.91, "weight_kept_percent": 92, "on_the_dopant_percent": 1.1, "mostly_in_its_shell": "d", "on_the_replaced_atom_when_undoped_percent": 3.4}, "scattering_potential_for_electrons_eV_ang3": 47.0, "dopant's_own_levels": [{"shell": "d", "lies": "in the conduction band", "mean_eV": 4.65, "range_eV": [4.34, 4.72], "filled_percent": 0, "on_the_dopant_percent": 61}, {"shell": "d", "lies": "in the conduction band", "mean_eV": 5.61, "range_eV": [5.1, 5.85], "filled_percent": 0, "on_the_dopant_percent": 63}], "energies_looked_at_eV": [-1.2, 6.0]}, "agreement": "The methods agree on the number of free carriers. At the undoped lattice the gap widens in HSE06, r²SCAN, TASK and LAK."}, "run_times": ["PBEsol relaxation of a doped cell in VASP, 6 runs (72 atoms): 371 to 871 s each on 8 vCPUs (AMD EPYC, Intel Xeon).", "r²SCAN relaxation of a doped cell in VASP, 2 runs (72 atoms): 721 to 1,835 s each on 32 vCPUs (AMD EPYC).", "r²SCAN relaxation of a doped cell in VASP (48 atoms): 1,155 s on 16 vCPUs (Intel Xeon).", "r²SCAN stress of the doped cell in VASP (48 atoms): 778 s on 32 vCPUs (AMD EPYC).", "r²SCAN stress of the undoped cell in VASP (48 atoms): 475 s on 32 vCPUs (AMD EPYC).", "r²SCAN bands of the doped cell in VASP (48 atoms): 701 s on 32 vCPUs (Intel Xeon).", "r²SCAN bands of the undoped cell in VASP (48 atoms): 468 s on 32 vCPUs (AMD EPYC).", "TASK bands of the doped cell in VASP (48 atoms): 863 s on 32 vCPUs (AMD EPYC).", "TASK bands of the undoped cell in VASP (48 atoms): 448 s on 32 vCPUs (AMD EPYC).", "LAK bands of the doped cell in VASP (48 atoms): 531 s on 32 vCPUs (AMD EPYC).", "LAK bands of the undoped cell in VASP (48 atoms): 436 s on 32 vCPUs (AMD EPYC).", "HSE06 bands of the doped cell in VASP (48 atoms): 1,996 s on 32 vCPUs (AMD EPYC).", "HSE06 bands of the undoped cell in VASP (48 atoms): 1,456 s on 32 vCPUs (Intel Xeon)."]}